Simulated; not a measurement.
{"formula": "LaSeF", "space_group": "P6_3/mmc", "property": "point defect", "of": {"defect": "interstitial H"}, "method": {"name": "r²SCAN supercell at one k-point, searched from several starting structures in PBEsol, corrected for its size, and set against HSE06's band edges", "program": "VASP 6.6.1, with our DFT code for the band edges and the permittivity, and pydefect 0.10.1 for the correction", "known_error": "Hydrogen's levels were 0.07 eV from measured ones on average in eight semiconductors; formation energies were 0.5 eV off for Schottky and Frenkel pairs, nearly all in halides, and a like calculation of neutral oxygen vacancies was 0.8 eV off."}, "notes": ["Charges from +1 to −1 were calculated, in a supercell of 48 atoms whose images lie 11.0 Å apart. There, at one mean-value k-point, away from Γ, VASP relaxed eleven defect structures with PBEsol, and then, with r²SCAN, the best at each charge that the defect held. A relaxation stops, often at its first step in the second functional, once it is predicted to gain under 4 meV more in the first or 8 meV in the second, and that gain is counted. One that runs out of steps may have up to 50 meV left. The size correction (after Kumagai and Oba) uses a static permittivity of 18 to 21 by axis.", "H₂ is taken as no richer than at 1000 K and 1 bar, and all else is at 0 K. Steam and hydrogen's other gaseous compounds are counted only as solids at 0 K, so in a crystal that hydrogen reduces easily the true formation energy is higher.", "Only its likeliest places were calculated, so a lower one may have been missed. Only the nearest neighbours are listed, so longer bonds may be left out. HSE06 often makes so wide a gap too narrow, by a few tenths of an eV or, in the widest, by over 2 eV, so levels may lie further from one edge or both than is given, and one just inside the true gap may be missed. The edges' error also passes into the formation energies of charged states, and of those with a shallow or localised carrier.", "The remaining notes are on the crystal's structure and ground state.", "The gap in r²SCAN is typically 20 to 30% too narrow, by our tests."], "caution": "Some of these results are doubtful; see the notes after them.", "structure": {"cell": {"a": 4.223, "c": 8.247}, "sites": [["La", "2c", "1/3", "2/3", 0.25], ["Se", "2a", 0, 0, 0], ["F", "2d", "1/3", "2/3", 0.75]], "relaxed_in": "r²SCAN", "starting_structure": "a calculated one from the Materials Project"}, "values": {"host_band_gap_eV": 2.63, "stable_charges": [1, -1], "transition_levels": [{"charges": "+1/-1", "above_valence_band_eV": 1.98, "below_conduction_band_eV": 0.65}], "formation_energy_with_fermi_level_at_valence_band_top_eV": {"+1": 0.29, "-1": 4.24}, "formation_energy_with_fermi_level_in_mid_gap_eV": 1.6, "growth_for_these_energies": {"favours_the_defect": "most", "chemical_potentials_from_elements_at_0_K_eV": {"H": -0.71}, "in_equilibrium_with": ["H₂ gas at 1000 K and 1 bar"]}}, "ground_state": {"method": "r²SCAN", "program": "our DFT code", "energy_above_hull_meV_per_atom": 0, "magnetic_order": "none"}, "notes_on_the_results": {"notes": ["Aligned by the mean electrostatic potential, HSE06's valence-band top lies 0.30 eV below r²SCAN's, and its conduction-band bottom 0.17 eV above r²SCAN's, whose gap is 2.16 eV with the supercell's settings. Unless it is said below, a deep level stays put while those edges move, so its depth changes by that edge's shift.", "The level (+1/−1) takes more than one electron at once (negative U), and there the charge 0 lies 0.20 eV higher with its electron self-trapped (and its self-interaction taken out).", "At a charge of +1, it has 1 Se at 1.53 Å. At a charge of −1, it has 3 La at 2.31 Å, 2 Se at 2.36 Å and 3 F at 2.45 Å.", "The following capture's numbers are only for information, and aren't settled, since one of its two states is never stable. At a charge of 0 the defect can capture a hole from the valence-band top, which frees 2.18 eV. The atoms then move, by 4.9 amu^½ Å in mass-weighted distance, and give 1.34 eV to phonons, so the emission peaks at 0.84 eV. Of that relaxation, 0.25 eV is the correction for the cell's size, mostly for the ions' polarisation beyond it. The motion and its forces are only those within the cell. By the forces that set off that motion, the phonons' mean energy is 71 meV, and so the Huang–Rhys factor is 19. That makes the band 0.72 eV wide at half its height in the cold, and 0.77 eV at 300 K. The two states' parabolas cross 0.13 eV up, which is the classical barrier to capture without light. Any error in HSE06's gap passes into these energies. This capture is at the level (+1/0), 2.18 eV above the valence-band top and 0.45 eV below the conduction-band bottom. That isn't among the levels above, since the state at a charge of 0 misses being stable by 0.20 eV where it comes nearest. In that state the electron traps itself. 29% of its orbital is on one Se, with 18% on one H, 13% on another Se and 17% in all on two La, up to 4.4 Å away. The first Se's bond to H, of 1.53 Å, lengthens by 0.37 Å, and its 6 bonds to La, of 3.26 to 3.34 Å, shorten by between 0.03 and 0.20 Å. The Se moves 0.23 Å relative to those neighbours.", "Much of the conduction-band bottom lies on La, whose 4f levels r²SCAN misplaces, so the defect's levels are less sure than usual.", "With the Fermi level at the valence-band top, the formation energy is 2.47 eV at a charge of 0. By these runs that charge is never stable.", "The remaining notes are on the crystal's structure and ground state.", "Only estimates put some other structures of this formula higher, so one may still be lower. They rest partly on a stored DFT result in our DFT code's r²SCAN+D4, shifted by a fit to the scale of our DFT code's r²SCAN, and partly on structures that a learned potential relaxed, and DFT didn't."]}, "run_times": {"this_property": ["Our DFT code, r²SCAN single point (6 atoms, 108 k-points): 6 s on 4 vCPUs (AMD EPYC).", "Our DFT code, HSE06 single point (6 atoms, 108 k-points): 20 s on 16 vCPUs (AMD EPYC).", "Our DFT code, r²SCAN single point with band energies (6 atoms, 196 k-points, bands at 4 k-points): 6 s on 4 vCPUs (AMD EPYC).", "Our DFT code, r²SCAN DFPT Γ-point phonons, permittivity and Born charges with their ground state (6 atoms, 196 k-points, further k-points of its own for the field's response): 24 s on 16 vCPUs (AMD EPYC).", "pydefect, finite-size charge corrections, 15 runs: 1 to 4 s each on 4 vCPUs (AMD EPYC), summing to 37 s.", "Its runs, timed or not, include those on the perfect crystal, and any on an element, but not those behind its hull of competing phases."]}}